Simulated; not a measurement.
{"formula": "BaMnP2O7", "space_group": "P2_1/c", "property": "lattice thermal conductivity", "of": {"temperature_K": 300}, "method": {"name": "the phonons' Boltzmann equation with three-phonon, four-phonon and isotope scattering but none by spins, and wave-like tunnelling between branches, on forces from r²SCAN+U", "program": "The DFT code, phono3py 4.13 and FourPhonon 1.3, with our own scripts for the force constants", "known_error": "In our test of r²SCAN near 300 K on 44 crystals that are bonded in three dimensions, it lay typically 13% above single crystals' measured values and 50% above polycrystals', and one in ten was off by a factor of 2. None of those was a metal or a magnet, or held hydrogen."}, "notes": ["The crystal is taken as perfectly ordered, and any mixing of its elements on one kind of site, as in a solid solution, would usually lower the conductivity, and greatly if their masses differ widely.", "The conductivity is a mean over directions, for the perfect lattice as it is at 0 K, whether or not that survives to this temperature.", "The force constants were fitted to the forces in 36 randomly displaced supercells, with Born charges found by perturbation theory with PBEsol+U, on the crystal as relaxed in that, with a U of 3.9 eV on Mn.", "The forces are those of the antiferromagnetic state that was calculated, at 0 K. Heat that the spins carry is left out, and so is their scattering of phonons. That scattering would lower the lattice's part, above all where the spins are disordered. In our test at 300 K, MnF₂, MnO and MnTe, and NiO and Fe₂O₃ with a U, came out at 0.7 to 1.4 times their measured conductivities, but Cr₂O₃ at 3.4 times.", "The strongest bonds set the cubic forces' share, which says little of a loosely held atom.", "The carriers' medians are weighted by the heat that each mode carries, and that of the free path needn't be the product of the other two. These medians follow whichever modes still carry the heat, so more scattering can raise them.", "Branches are counted from the lowest at each wavevector.", "The phonons' mesh has 105 wavevectors, and a listed mode's share of the heat is that of all its equivalent wavevectors together. The modes nearest Γ also stand for the longer waves that the mesh misses, so their shares, and those of the lowest frequencies, depend on the mesh. The four-phonon rates are sampled at random, so the lifetime and share of a mode that is scattered mostly that way can be far off.", "Tunnelling between branches is in the conductivity, and is left out of the shares of the heat and of the medians.", "The heat capacity and the diffusivity too are the vibrations' alone.", "Wavevectors q are in the reciprocal axes of the conventional cell.", "The remaining notes are on the crystal's structure and ground state.", "In our tests on oxides of divalent Mn or Ni, the gap in r²SCAN with a U was mostly too narrow, by up to 1.8 eV.", "r²SCAN+U can choose the wrong magnetic order, or give one to a crystal that really has none."], "values": {"conductivity_W_per_m_K": 1.4, "conductivity_by_axis_W_per_m_K": {"a": 1.5, "b": 1.6, "c": 1.0}, "principal_conductivities_W_per_m_K": [1.0, 1.6, 1.6], "isotopically_pure_conductivity_W_per_m_K": 1.4, "conductivity_in_100_nm_grains_W_per_m_K": 1.2, "conductivity_by_axis_within_one_100_nm_grain_W_per_m_K": {"a": 1.3, "b": 1.4, "c": 0.88}, "frequency_below_which_heat_is_carried_in_100_nm_grains_cm-1": {"50%": 48, "90%": 171}, "percent_of_heat_by_the_lowest_three_branches_in_100_nm_grains": 60, "lattice_thermal_diffusivity_mm2_per_s": 0.7, "isochoric_heat_capacity_MJ_per_m3_K": 1.99, "heat_carriers": {"median_free_path_nm": 17, "median_speed_km_per_s": 2.5, "median_lifetime_ps": 6.7, "percent_of_heat_capacity_that_carries_half_the_heat": 0.49}, "frequency_below_which_heat_is_carried_cm-1": {"50%": 41, "90%": 144}, "percent_of_heat_by_frequency_cm-1": {"0 to 25": 12, "25 to 50": 49, "50 to 75": 18, "75 to 100": 5, "100 to 125": 4, "125 to 150": 3, "150 to 175": 2, "175 to 200": 1, "200 to 225": 1, "225 to 250": 1, "over 250": 4}, "percent_of_heat_by_branch": {"1": 25, "2": 29, "3": 14, "4": 5, "5": 5, "6": 1, "7 to 132": 22}, "modes_that_carry_the_most_heat": [{"branch": 3, "at": "q = (0, 1/5, 0)", "equivalent_wavevectors": 2, "frequency_cm-1": 41, "speed_km_per_s": 4.4, "lifetime_ps": 12, "percent_of_heat": 4.6}, {"branch": 2, "at": "q = (1/7, 0, −1/3)", "equivalent_wavevectors": 2, "frequency_cm-1": 28, "speed_km_per_s": 3.0, "lifetime_ps": 19, "percent_of_heat": 4.1}, {"branch": 2, "at": "q = (0, 1/5, 0)", "equivalent_wavevectors": 2, "frequency_cm-1": 26, "speed_km_per_s": 3.3, "lifetime_ps": 18, "percent_of_heat": 3.9}, {"branch": 2, "at": "q = (1/7, 0, 0)", "equivalent_wavevectors": 2, "frequency_cm-1": 32, "speed_km_per_s": 3.2, "lifetime_ps": 15, "percent_of_heat": 3.8}, {"branch": 1, "at": "q = (0, 1/5, 0)", "equivalent_wavevectors": 2, "frequency_cm-1": 20, "speed_km_per_s": 2.5, "lifetime_ps": 28, "percent_of_heat": 3.6}, {"branch": 2, "at": "q = (0, 1/5, 1/3)", "equivalent_wavevectors": 4, "frequency_cm-1": 35, "speed_km_per_s": 2.9, "lifetime_ps": 10, "percent_of_heat": 3.4}, {"branch": 1, "at": "q = (0, 0, 1/3)", "equivalent_wavevectors": 2, "frequency_cm-1": 22, "speed_km_per_s": 2.6, "lifetime_ps": 20, "percent_of_heat": 3.3}, {"branch": 2, "at": "q = (0, 0, 1/3)", "equivalent_wavevectors": 2, "frequency_cm-1": 25, "speed_km_per_s": 2.9, "lifetime_ps": 16, "percent_of_heat": 3.2}], "heat_capacity_weighted_anharmonic_linewidth_percent_of_frequency": 3.1, "cubic_forces_at_classical_thermal_displacements_percent_of_harmonic": 13, "four_phonon_percent_of_heat_carrying_phonons_scattering": 20, "tunnelling_percent_of_conductivity": 26}, "structure": {"cell": {"a": 5.579, "b": 8.593, "c": 14.042, "beta": 112.97}, "sites": [["Ba", "4e", 0.0594, 0.1417, 0.2799], ["Mn", "4e", 0.4268, 0.1583, 0.6081], ["P", "4e", 0.2054, 0.693, 0.0184], ["P", "4e", 0.4138, 0.55, 0.6624], ["O", "4e", 0.0624, 0.1675, 0.4795], ["O", "4e", 0.2116, 0.6789, 0.9111], ["O", "4e", 0.2838, 0.6276, 0.5494], ["O", "4e", 0.2967, 0.0816, 0.796], ["O", "4e", 0.2898, 0.6254, 0.7312], ["O", "4e", 0.3431, 0.1211, 0.1479], ["O", "4e", 0.4132, 0.5925, 0.0985]], "relaxed_in": "r²SCAN+U (U = 1.7 eV on Mn)", "starting_structure": "a calculated one from the Materials Project"}, "ground_state": {"method": "r²SCAN+U", "program": "dft", "energy_above_hull_meV_per_atom": 0, "magnetic_order": "antiferromagnetic"}, "notes_on_the_results": {"notes": ["The direction of the lowest principal value lies 8° from c.", "The conductivity would be 23% higher without four-phonon scattering, and unchanged in the relaxation-time approximation.", "Our own correction for the longest sound waves, which phono3py's mesh samples poorly, gives 16% of the conductivity.", "The grains' walls are taken to scatter every phonon. The conductivity in grains includes 0.36 W/(m K) of tunnelling, which was calculated again with the walls' scattering added to the modes' widths. The values by axis within one grain include tunnelling.", "Tunnelling isn't calculated again for the mean values without four-phonon scattering and with one isotope of each element, but is held at 0.36 W/(m K).", "By the fitted force constants, the lowest optical mode at Γ is 48 cm⁻¹, moving the atoms mostly along b, with 67% of its kinetic energy on Ba and 17% on O; and the lowest mode of the waves that double the cell, at q = (0, 0, 1/2), is 32 cm⁻¹, moving the atoms mostly along b, with 45% of its kinetic energy on Ba, 27% on O, 15% on P and 13% on Mn. Under 40 cm⁻¹ the fit can be off by tens of cm⁻¹, and can hide a weak instability. A mode can be low because its atoms are heavy, so these shares needn't show which atom is held most loosely.", "A separate calculation of its harmonic spectrum, by frozen waves, found no imaginary mode at its own wavevectors."]}, "run_times": {"this_property": ["Drawing of randomly displaced supercells: 15 s on 4 vCPUs (AMD EPYC).", "r²SCAN+U single point, 40 runs (spin-polarised): from 45 s (264 atoms, 1 k-point) to 5.0 min (440 atoms, 2 k-points) on 16 vCPUs (AMD EPYC), summing to 93 min.", "PBEsol+U single point, 2 runs (88 atoms, spin-polarised): 27 s (8 k-points) and 52 s (36 k-points) on 16 vCPUs (AMD EPYC).", "PBEsol+U relaxation (88 atoms, 8 k-points, spin-polarised, 7 steps): 62 s on 16 vCPUs (AMD EPYC).", "PBEsol+U single point with band energies, 2 runs (88 atoms, 36 k-points, spin-polarised): 2.2 min (bands at 28 k-points) and 2.4 min (bands at 37 k-points) on 16 vCPUs (AMD EPYC).", "PBEsol+U DFPT permittivity and Born charges with their ground state (88 atoms, 8 k-points, further k-points of its own for the field's response, spin-polarised): 1.8 min on 16 vCPUs (AMD EPYC).", "phono3py and FourPhonon, phonon Boltzmann transport with three-phonon scattering and randomly sampled four-phonon processes, after a fit of force constants to given forces (44 atoms, 105 three-phonon q-points): 20 min on 16 vCPUs (AMD EPYC).", "Together these used 33 vCPU-hours."]}}